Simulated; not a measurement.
{"formula": "Eu5Si3O12F", "space_group": "P-1", "property": "band gap", "method": {"name": "HSE06, without phonons or spin–orbit coupling", "program": "dft", "known_error": "We have no test on trivalent europium, whose empty 4f level may set the gap, and in our tests on three chalcogenides of divalent europium, whose gaps start from 4f levels, HSE06 was 1 to 1.5 eV narrower than the measured gap."}, "notes": ["HSE06 with spin–orbit coupling isn't set up here for magnets.", "Spin–orbit coupling, which is left out, splits a partly filled f shell, and may change this gap markedly.", "Coordinates of k are in the reciprocal axes of the conventional cell.", "The remaining notes are on the crystal's structure and ground state.", "r²SCAN can make the volume of a compound of divalent Eu 5% too small. It also binds trivalent Eu too weakly, by about 0.6 eV for each Eu atom beyond its usual error, in our test against measurement.", "r²SCAN can choose the wrong magnetic order in a metal."], "caution": "The crystal's structure or ground state is in some doubt; see the notes after the results.", "structure": {"cell": {"a": 7.055, "b": 9.547, "c": 9.601, "alpha": 119.79, "beta": 90.61, "gamma": 90.41}, "sites": [["Eu", "2i", 0.0005, 0.1528, 0.34], ["Eu", "2i", 0.236, 0.5057, 0.745], ["Eu", "2i", 0.2507, 0.7456, 0.2555], ["Eu", "2i", 0.2612, 0.253, 0.9882], ["Eu", "2i", 0.4997, 0.8359, 0.6906], ["Si", "2i", 0.2326, 0.8987, 0.0287], ["Si", "2i", 0.2582, 0.1321, 0.6049], ["Si", "2i", 0.2603, 0.4759, 0.3653], ["O", "2i", 0.0572, 0.2264, 0.633], ["O", "2i", 0.0584, 0.8447, 0.1032], ["O", "2i", 0.0943, 0.4414, 0.2327], ["O", "2i", 0.2231, 0.8136, 0.8343], ["O", "2i", 0.2284, 0.3742, 0.4593], ["O", "2i", 0.2305, 0.0961, 0.1187], ["O", "2i", 0.2582, 0.0139, 0.6809], ["O", "2i", 0.2704, 0.6689, 0.4897], ["O", "2i", 0.284, 0.0346, 0.4104], ["O", "2i", 0.4193, 0.2718, 0.696], ["O", "2i", 0.4283, 0.8522, 0.0869], ["O", "2i", 0.4512, 0.4002, 0.2591], ["F", "2i", 0.2525, 0.5104, 0.9957]], "relaxed_in": "r²SCAN", "starting_structure": "a measured one from the Crystallography Open Database"}, "values": {"band_gap_eV": 0.1, "gap_type": "direct", "valence_top_at": "Γ", "conduction_bottom_at": "Γ", "least_direct_gap_eV": 0.1, "band_gap_with_spin_orbit_eV": null}, "ground_state": {"method": "r²SCAN", "program": "dft", "energy_above_hull_meV_per_atom": 0, "band_gap_eV": 0.0, "magnetic_order": "ferromagnetic", "kind_of_order_is_decided_in_this_method": false}, "notes_on_the_results": {"notes": ["Both edges belong to the majority spin.", "The valence bands are as high at a point near k = (0.08, 0.11, −0.08), to within 0.01 eV.", "The conduction bands are as low at the zone-boundary point k = (0, 0, 0.5), to within 0.01 eV.", "The remaining notes are on the crystal's structure and ground state.", "The crystal's relaxation began in space group P6_3/m with 42 atoms in the primitive cell, and didn't keep that symmetry.", "Its Eu has a moment of about 6 μB, which marks it as trivalent, or nearly so. The real trivalent ion has no moment in its ground state, since its orbital moment, which is left out here, cancels its spin. r²SCAN also puts its one empty majority-spin 4f level at or just above the Fermi level, which closes any real gap or makes it far too narrow.", "The magnetic order is undecided, since the lowest states are too close to rank with confidence.", "The ground state's Fermi level lies less than 0.1 eV above a gap of about 0.4 eV, with 4 electrons between them for every 42 atoms, and less than 0.1 eV below a gap of about 3.2 eV, with 6 holes between them for every 42 atoms. r²SCAN puts europium's filled 4f states too high, which often closes a gap, and then makes its magnetic order unreliable. In that functional the crystal's electrons nearly fill whole bands, so the real one may well be a semiconductor."]}, "run_times": {"this_property": ["HSE06 single point with band energies, 3 runs (42 atoms, 24 k-points, spin-polarised): from 5.3 min to 5.8 min (both of those: bands at 11 k-points) on 32 vCPUs (AMD EPYC), summing to 17 min.", "PBEsol+U single point (42 atoms, 8 k-points, spin-polarised): 51 s on 4 vCPUs (AMD EPYC).", "PBEsol+U search for the lowest filling of the orbitals, with its SCF unconverged (42 atoms, 8 k-points, spin-polarised, light settings): 3.6 min on 4 vCPUs (AMD EPYC).", "Together these used 9.2 vCPU-hours."]}}